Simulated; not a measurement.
{"material": "amorphous Si₅₈Ge₃₀Zr₁₂ oxide", "family": "silicate glasses and oxynitrides", "design": {"base": "Si", "second": "Ge", "second_percent": 30, "third": "Zr", "third_percent": 12, "fourth": null, "fourth_percent": 0, "nitrogen": 0}, "nominal_atomic_percent": {"Ge": 10.0, "O": 66.67, "Si": 19.33, "Zr": 4.0}, "method": "One cell of this glass, which learned potentials quenched from the melt and DFT then relaxed. One cell's values scatter about the glass's. Springs kept the hot anions from pairing. So fast a quench leaves more disorder than a real glass has, and the composition may really crystallise or unmix. VASP then calculated the cells in r²SCAN+rVV10 at one k-point, without spin. A cell counts as relaxed if no force is over 0.15 eV/Å. A learned potential proposes how the ions follow a strain or a field, and directions in which it slides are pinned. That can leave one cell's modulus a fifth too high. The moduli are Voigt's averages, an upper bound. Neighbours are counted within 1.32 times the cation's usual distance to its three nearest anions, and their means are over the cations. The mean bond length averages each kind of bond's median. The formation energy is from the elements' crystals and molecules, whose runs had their own cutoff and k-meshes, with no correction. The electrons' responses are plain r²SCAN's. The spectrum is of independent electrons on a finer mesh, with the empty bands raised by HSE06's shift. Tauc's line is fitted where α is 30,000 to 200,000 per cm, and no gap is given where it ends well below the cells' lowest transitions. The index is at 633 nm, from ε∞ in a finite field, with that spectrum's dispersion.", "check_against_measurements": {"summary": "Against measurements on dense films and bulk glasses of oxides and oxynitrides, this method's mean error, and its root-mean-square error in a change, were: density 1% low and 5% (45 cases); Young's modulus 18% low and 21% (29 cases); index 1% high and 3% (34 cases); dielectric constant κ 3% low and 37% (76 cases); Tauc gap 13% low and 23% (31 cases, and 1 with no value). Over amorphous materials of all sorts, they were 1% high and 2% for 50 bond lengths, and 1% high and 13% for 53 coordination numbers. No formation energy or thermal conductivity was compared.", "properties": {"density": {"bar": "met", "least_change_taken_as_resolved": "12%"}, "Young's modulus": {"bar": "missed, with an error in a change of 21% (23% among films), against a bar of 11% and 64% for predicting no change", "least_change_taken_as_resolved": "26%"}, "refractive index": {"bar": "missed, with an error in a change of 4.1% among films, against a bar of 3.5% and 19% for predicting no change", "least_change_taken_as_resolved": "7%"}, "dielectric constant κ": {"bar": "missed, with an error in a change of 37% (45% among films), against a bar of 15% and 90% for predicting no change", "least_change_taken_as_resolved": "57%"}, "Tauc gap": {"bar": "missed, with an error in a change of 23%, against a bar of 9% and 39% for predicting no change", "least_change_taken_as_resolved": "26%"}, "mean bond length": {"bar": "missed, with an error in a change of 2.7% among films, against a bar of 2% and 22% for predicting no change", "least_change_taken_as_resolved": "4%"}, "mean coordination number": {"bar": "missed, with an error in a change of 13% (15% among films), against a bar of 10% and 69% for predicting no change", "least_change_taken_as_resolved": "17%"}}}, "atoms_in_the_cell": {"Ge": 10, "O": 66, "Si": 19, "Zr": 4}, "density_g_per_cm3": 2.937, "youngs_modulus_gpa": 53.017, "mean_coordination": 4.091, "mean_bond_length_angstrom": 1.716, "formation_energy_ev_per_atom": -2.631, "static_dielectric_constant": 5.162, "refractive_index": 1.574, "tauc_gap_ev": 5.954, "bulk_modulus_gpa": 35.746, "shear_modulus_gpa": 21.159, "electronic_dielectric_constant": 2.438, "hse06_gap_between_levels_at_gamma_ev": 5.18, "failures": [], "structure_from_the_learned_potential": {"cubic_cell_side_angstrom": 11.537, "positions_angstrom": {"Ge": [[7.189, 0.511, 5.955], [9.043, 7.877, 7.514], [8.162, 11.233, 10.185], [4.271, 9.209, 0.761], [5.797, 0.49, 3.053], [5.907, 7.17, 10.316], [9.968, 1.879, 5.797], [4.984, 4.349, 11.257], [10.135, 5.323, 8.789], [0.273, 0.86, 3.756]], "O": [[4.947, 0.39, 9.572], [4.996, 8.583, 10.824], [7.106, 10.638, 8.901], [5.211, 8.901, 2.212], [0.238, 10.277, 8.873], [1.394, 2.209, 0.93], [0.339, 11.43, 11.373], [9.615, 4.888, 0.389], [8.822, 9.955, 11.124], [11.144, 0.67, 2.159], [7.586, 7.659, 10.407], [3.603, 3.821, 0.726], [4.665, 4.016, 6.929], [1.654, 11.392, 3.941], [5.869, 0.681, 7.115], [0.77, 7.771, 8.413], [9.713, 8.576, 9.03], [5.054, 6.191, 5.184], [5.759, 5.884, 11.535], [2.721, 6.261, 11.017], [3.317, 1.662, 10.908], [0.095, 5.092, 4.326], [8.926, 6.166, 7.836], [10.898, 6.14, 10.115], [2.736, 5.125, 4.797], [1.551, 7.053, 3.405], [2.542, 10.844, 10.012], [7.623, 8.548, 1.358], [4.834, 3.862, 4.016], [5.919, 1.692, 1.833], [10.499, 0.489, 4.862], [7.324, 8.493, 3.919], [9.375, 0.577, 9.339], [9.782, 3.275, 4.779], [9.78, 7.574, 0.415], [7.599, 8.099, 6.588], [5.592, 6.732, 8.655], [10.523, 2.259, 0.06], [11.532, 5.212, 7.733], [1.781, 3.855, 10.343], [6.188, 3.107, 11.193], [4.725, 9.96, 7.886], [3.281, 1.426, 5.43], [5.475, 9.277, 5.516], [4.204, 4.504, 9.681], [9.569, 3.764, 9.211], [1.212, 6.737, 6.06], [2.698, 8.626, 1.105], [10.478, 8.701, 6.773], [10.554, 3.585, 2.346], [4.208, 11.48, 3.463], [3.919, 5.989, 2.573], [0.397, 6.158, 1.034], [6.95, 10.783, 2.726], [7.336, 0.748, 11.303], [10.983, 2.15, 7.137], [3.6, 7.872, 6.831], [2.471, 5.742, 8.303], [8.259, 2.765, 1.246], [7.804, 10.496, 5.602], [3.176, 10.329, 5.733], [4.297, 10.948, 0.449], [0.689, 2.539, 4.05], [6.319, 1.318, 4.605], [0.849, 1.282, 9.351], [8.384, 1.605, 6.502]], "Si": [[6.946, 2.057, 0.614], [3.772, 0.16, 10.645], [1.0, 11.308, 9.871], [4.174, 9.309, 6.497], [11.165, 8.913, 8.286], [4.195, 5.389, 4.038], [9.711, 3.411, 0.997], [1.085, 6.401, 7.612], [0.115, 1.221, 0.738], [10.601, 6.196, 0.174], [3.088, 0.008, 4.672], [8.48, 8.42, 11.534], [11.069, 3.683, 3.863], [7.053, 9.047, 5.404], [2.705, 5.158, 9.883], [1.387, 6.042, 4.609], [5.658, 11.152, 8.388], [6.769, 9.155, 2.541], [2.487, 2.895, 11.489]], "Zr": [[10.578, 2.06, 9.049], [4.499, 6.07, 7.13], [2.288, 6.745, 1.531], [4.765, 2.71, 5.564]]}}, "structure_relaxed_by_dft": {"cubic_cell_side_angstrom": 11.487, "positions_angstrom": {"Ge": [[7.172, 0.494, 5.888], [9.011, 7.896, 7.528], [8.107, 11.175, 10.15], [4.307, 9.153, 0.707], [5.713, 0.425, 2.998], [5.962, 7.132, 10.244], [9.88, 1.972, 5.833], [4.947, 4.366, 11.213], [10.126, 5.336, 8.766], [0.202, 0.879, 3.78]], "O": [[4.917, 0.412, 9.501], [5.083, 8.58, 10.721], [7.066, 10.56, 8.855], [5.203, 8.784, 2.175], [0.255, 10.302, 8.834], [1.369, 2.23, 0.958], [0.303, 11.412, 11.343], [9.573, 4.91, 0.412], [8.784, 9.93, 11.126], [11.027, 0.713, 2.178], [7.658, 7.564, 10.357], [3.561, 3.865, 0.749], [4.588, 3.915, 6.936], [1.554, 11.318, 3.94], [5.842, 0.639, 7.052], [0.805, 7.793, 8.403], [9.705, 8.576, 9.049], [5.181, 6.038, 5.181], [5.734, 5.893, 0.011], [2.735, 6.271, 10.943], [3.341, 1.69, 10.918], [0.184, 5.147, 4.223], [8.903, 6.184, 7.84], [10.961, 6.091, 10.093], [2.769, 5.239, 4.885], [1.624, 7.139, 3.372], [2.543, 10.816, 10.022], [7.638, 8.437, 1.356], [4.699, 3.715, 4.034], [5.841, 1.668, 1.814], [10.34, 0.573, 4.86], [7.305, 8.405, 3.911], [9.324, 0.587, 9.324], [9.782, 3.43, 4.886], [9.855, 7.575, 0.416], [7.555, 8.091, 6.612], [5.659, 6.658, 8.597], [10.452, 2.291, 0.074], [0.008, 5.245, 7.672], [1.764, 3.862, 10.302], [6.133, 3.11, 11.135], [4.661, 9.899, 7.842], [3.216, 1.316, 5.454], [5.478, 9.289, 5.481], [4.185, 4.504, 9.623], [9.542, 3.787, 9.205], [1.164, 6.835, 6.018], [2.73, 8.565, 1.031], [10.435, 8.722, 6.773], [10.455, 3.569, 2.391], [4.126, 11.361, 3.429], [3.938, 5.908, 2.602], [0.459, 6.033, 1.075], [6.9, 10.687, 2.692], [7.268, 0.739, 11.261], [10.911, 2.135, 7.18], [3.649, 7.754, 6.758], [2.463, 5.742, 8.249], [8.181, 2.781, 1.251], [7.837, 10.442, 5.557], [3.103, 10.17, 5.669], [4.349, 10.905, 0.45], [0.667, 2.551, 4.077], [6.256, 1.25, 4.544], [0.897, 1.341, 9.364], [8.259, 1.696, 6.45]], "Si": [[6.878, 2.054, 0.613], [3.785, 0.189, 10.62], [1.011, 11.301, 9.859], [4.16, 9.222, 6.444], [11.139, 8.926, 8.278], [4.22, 5.297, 4.066], [9.634, 3.432, 1.027], [1.098, 6.441, 7.56], [0.083, 1.247, 0.767], [10.625, 6.164, 0.195], [3.009, 11.416, 4.644], [8.516, 8.368, 0.003], [11.035, 3.736, 3.883], [7.05, 9.003, 5.382], [2.683, 5.16, 9.816], [1.424, 6.137, 4.584], [5.616, 11.081, 8.334], [6.759, 9.05, 2.52], [2.464, 2.911, 11.463]], "Zr": [[10.543, 2.078, 9.1], [4.534, 5.959, 7.099], [2.346, 6.689, 1.523], [4.716, 2.574, 5.602]]}}, "run_times": ["melt and quench on the learned potential PET-MAD-S 1.6 (with VASP's single points, to correct its pressure), 6 runs (99 to 102 atoms): 6,222 to 9,778 s each on 4 vCPUs (Intel Xeon).", "r²SCAN+rVV10 relaxation in VASP, 6 runs (99 to 102 atoms): 597 to 1,564 s each on 16 vCPUs (AMD EPYC, Intel Xeon).", "r²SCAN response to a field in VASP, 4 runs (99 to 102 atoms): 1,036 to 3,327 s each on 16 vCPUs (AMD EPYC, Intel Xeon).", "r²SCAN response to a field in VASP (again, by damped steps, as the Born charges had missed their sum rule), 2 runs (99 atoms): 2,023 to 2,431 s each on 16 vCPUs (AMD EPYC).", "r²SCAN+rVV10 force constants in VASP, 4 runs (99 to 102 atoms): 1,249 to 1,879 s each on 16 vCPUs (AMD EPYC).", "r²SCAN+rVV10 elastic constants in VASP, 5 runs (99 to 102 atoms): 1,702 to 2,942 s each on 16 vCPUs (AMD EPYC, Intel Xeon).", "HSE06 levels in VASP, 4 runs (99 to 102 atoms): 169 to 314 s each on 16 vCPUs (AMD EPYC, Intel Xeon).", "r²SCAN optical spectrum in VASP, 4 runs (99 to 102 atoms): 499 to 917 s each on 16 vCPUs (AMD EPYC, Intel Xeon).", "r²SCAN+rVV10 elastic constants in VASP, with no result: 3,984 s on 16 vCPUs (AMD EPYC)."]}